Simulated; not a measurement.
{"formula": "Bi2VSe4", "space_group": "C2/m", "property": "magnetic ordering temperature, exchange couplings and magnons", "method": {"name": "r²SCAN+rVV10 fit to collinear orders' energies, with a classical Monte Carlo", "program": "The DFT code and UppASD 6.0.2", "known_error": "On insulators in our tests, it came within a quarter of the measured ordering temperature for 8 of 17, and was mostly too high."}, "notes": ["These values belong to the calculated collinear order, which may well not be the real one, and another order would have others.", "The couplings are from the energies of collinear orders, with the relaxed crystal held. 13 runs were made, in cells of up to 28 atoms. The k-meshes have 30 to 64 points.", "The Curie–Weiss temperature is much rougher than an ordering temperature, and can have the wrong sign where couplings compete.", "A coupling's neighbours are the number of such pairs that an atom of its first site has, on average.", "With the same couplings, quantum spins S would have mean-field and Curie–Weiss temperatures (S + 1)/S times as large as these classical ones.", "An element's sites are numbered as they come in the structure.", "The values leave out spin–orbit coupling.", "The remaining notes are on the crystal's structure and ground state.", "The ground state's two gaps alone don't show whether spin–orbit coupling has inverted the bands.", "Without spin–orbit coupling, the gap in r²SCAN+rVV10 of a compound of Pb, Bi or Po can be far wider than the real one, as it is in PbTe and Bi₂Te₃.", "With spin–orbit coupling a gap in r²SCAN+rVV10 is usually too narrow, unless the bands are inverted, so it needn't be nearer the real one than the gap without.", "r²SCAN+rVV10 can choose the wrong magnetic order, or give one to a crystal that really has none."], "caution": "Some of these results are doubtful; see the notes after them.", "values": {"curie_temperature_K": 26, "mean_field_temperature_K": 55, "curie_weiss_temperature_K": 52, "model_keeps_the_order": true, "magnon_bandwidth_meV": 19, "spin_wave_stiffness_meV_Å2": 29, "exchange_stiffness_pJ_per_m": 0.19, "mean_spins_with_what_they_induce_μB": {"V1": 3.0, "V2": 3.0}, "chief_couplings": [{"pair": "V1–V1", "distance_Å": 4.02, "neighbours": 2, "J_meV": 6.72}, {"pair": "V2–V2", "distance_Å": 4.02, "neighbours": 2, "J_meV": 3.85}, {"pair": "V2–V2", "distance_Å": 6.81, "neighbours": 4, "J_meV": 0.46}, {"pair": "V1–V2", "distance_Å": 7.92, "neighbours": 4, "J_meV": 0.46}]}, "structure": {"cell": {"a": 13.018, "b": 4.021, "c": 15.328, "beta": 114.78}, "sites": [["Bi", "4i", 0.152, 0, 0.371], ["Bi", "4i", 0.209, 0, 0.8574], ["V", "2a", 0, 0, 0], ["V", "2d", 0, 0.5, 0.5], ["Se", "4i", 0.1496, 0, 0.5535], ["Se", "4i", 0.1593, 0, 0.1739], ["Se", "4i", 0.3872, 0, 0.0377], ["Se", "4i", 0.4873, 0, 0.3213]], "relaxed_in": "r²SCAN+rVV10", "starting_structure": "a guess, made by putting other elements into another crystal's structure, and relaxing or resizing it with learned potentials"}, "ground_state": {"method": "r²SCAN+rVV10", "program": "dft", "energy_above_hull_meV_per_atom": 39, "magnetic_order": "ferromagnetic", "kind_of_order_is_decided_in_this_method": false}, "notes_on_the_results": {"notes": ["They are fitted to E = −Σ J e·e over pairs of unit vectors, so a positive J favours parallel spins. There are 6 couplings, out to 7.9 Å, which take in those of longer bonds. Of the couplings, 2 are too small to tell from none, and taken as none. The model lacks a coupling between spins two steps apart along a row of neighbours, at 8.0 Å, which no order in a merely doubled cell can show. The fit misses the energies by 0.46 meV per spin, where those energies span 13 meV per spin. So large a misfit could hide weak couplings that matter, so the results are rough.", "All of one atom's couplings add up to: V1 +15.3, V2 +11.4 meV.", "In the model this order is stable against every small turn, so no spiral, canting or other order lies lower. But the coupling that the model lacks, two steps along a row, can turn such an order into a spiral, and usually lowers the ordering temperature. So a spiral isn't ruled out for the crystal.", "The magnons are from linear spin-wave theory without anisotropy. Their stiffness is the geometric mean of three principal values that run from 9.9 to 61 meV Å².", "The remaining notes are on the crystal's structure and ground state.", "The magnetic order is undecided, since the lowest states are too close to rank with confidence.", "The gap depends on the order: in r²SCAN+rVV10 and on the same k-points, another state, with opposed spins and no net moment, has a gap that is 0.06 eV wider."]}, "run_times": {"this_property": ["r²SCAN+rVV10 single point, 13 runs (spin-polarised): from 14 s (14 atoms, 64 k-points) to 31 s (28 atoms, 30 k-points) on 16 vCPUs (AMD EPYC), summing to 4.6 min.", "UppASD, classical Heisenberg Monte Carlo temperature scan with the model's ground state and spin waves (2 spins and 8 couplings per cell, supercells of some thousands of spins): 26 s on 16 vCPUs (Intel Xeon).", "Together these used 81 vCPU-minutes."]}}